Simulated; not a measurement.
{"material": "amorphous Ti₁O₁.₇₁N₀.₁₉ on Ge₇Sn", "family": "amorphous insulators on silicon, germanium and other cubic channels", "design": {"channel": "Ge7Sn", "host": "Ti", "guest": null, "share": 0.5, "nitrogen": 0.1}, "what": "one periodic stack of amorphous Ti₁O₁.₇₁N₀.₁₉ and Ge₇Sn(001), with two interfaces", "formula": "Sn12Ti46Ge76N10O93", "method": "A stack is periodic, with two abrupt interfaces on Ge₇Sn(001), and has no native oxide, interlayer, hydrogen or fixed charge. The insulator has just enough extra anions to take the electrons of the faces' cut bonds. The channel is an unstrained, ordered cell of eight atoms, and not a random alloy. The insulator was melted and quenched between the faces by the learned potential PET-MAD, with every mass set to 25 u, under restraints that keep the channel whole, its back bonds free of anions, the anions apart and the film unpolarised. Then r²SCAN relaxed it for up to about eight steps at one k-point, with the channel's inner planes held, and lined up the two sides by the potentials at their atoms. The insulator's edges are medians over 6 cells of the glass alone, which PET-MAD quenched and r²SCAN relaxed. They are from PBE0 with 1/ε∞ of exact exchange, in one snapshot of PET-MAD's zero-point and 300 K vibrations. The channel's edges are HSE06's at r²SCAN's lattice, with the valence edge raised as spin–orbit coupling raises r²SCAN's. The code is our DFT code, but for the channel's lattice and spin–orbit shift and the glass's ε∞, which are VASP's.", "check_against_measurements": {"summary": "This method failed its check, against internal photoemission from one group on 12 channels and photoemission from seven groups on silicon. Between channels, a change in the insulator's conduction edge over the channel's valence edge was 0.68 eV off (root mean square), where 0.5 was allowed and predicting no change gives 0.70. A change of insulator was 0.69 eV off for electrons, against 0.64, and 0.87 for holes, against 0.92. Without silica, both were about twice as far off as predicting no change. Against internal photoemission, the conduction edges of insulators other than silica lay 0.5 eV too low on silicon, on average, and 0.5 eV too high on germanium. Barriers for holes were 0.7 eV too high on average, and Al₂O₃'s and HfO₂'s on silicon 0.9 to 2.3 eV too high. Nine of the alloy channels weren't compared, SiGe among them. The channel's gap, which the barrier for electrons subtracts, is unchecked, as are the density, the permittivity and the bonds.", "properties": {}}, "caveats": ["The potential feels no long-range field, and it sets where the ions near the interface end up, and so the interface's dipole. Melting eight pairs again in r²SCAN moved their mean barriers by up to 0.7 eV, and the standard errors leave that out.", "A stack has a gap if r²SCAN gives it over 0.3 eV at its one k-point. The others are averaged in, and the mean is unsound if they are the majority.", "By our own rule, a cell is partly crystallised if its cations' strongest Bragg peak is over half a perfect crystal's. Glassy ones have 0.15 to 0.4 of it, and some lie between.", "The hybrid's gaps of these glasses can miss those of real films by about 2 eV either way. Silica's is 9.9 eV against a measured 8.9 (Afanas'ev and Stesmans, 2000)."], "caution": "Some of these results are doubtful; see the notes after them.", "this_stack": {"electron_barrier_ev": 1.165, "hole_barrier_ev": 2.729, "r2scan_gap_at_one_k_point_ev": 0.543}, "mean_of_all_stacks": {"electron_barrier_ev": 1.299, "hole_barrier_ev": 2.593, "percent_with_a_gap": 80.0}, "partly_crystallised": false, "strongest_bragg_peak_of_the_cations": 0.214, "mean_atom_of_the_channel_faces": {"bonds_to_insulator_anions": 2.062, "bonds_to_insulator_cations": 0.062, "bonds_along_the_face": 0.0, "share_with_under_four_bonds": 0.0}, "largest_force_left_ev_angstrom": 0.13, "quench_ps": 14.4, "structure_from_learned_potential": {"lattice_angstrom": [[11.592, 0.0, 0.0], [0.0, 11.592, 0.0], [0.0, 0.0, 31.035]], "sites_fractional": [["Ge", 0.0398, 0.04, 0.4629], ["Ge", 0.2325, 0.2333, 0.4711], ["Ge", 0.994, 0.4592, 0.4754], ["Ge", 0.2314, 0.7845, 0.4745], ["Ge", 0.4711, 0.952, 0.475], ["Ge", 0.7694, 0.2593, 0.4616], ["Ge", 0.5313, 0.5483, 0.4747], ["Ge", 0.7243, 0.7693, 0.4772], ["Ge", 0.1285, 0.3683, 0.4218], ["Sn", 0.3878, 0.1225, 0.4264], ["Ge", 0.1302, 0.8903, 0.4176], ["Sn", 0.3582, 0.6315, 0.4286], ["Ge", 0.6245, 0.389, 0.4263], ["Sn", 0.8846, 0.1269, 0.4109], ["Ge", 0.6149, 0.8714, 0.421], ["Sn", 0.8836, 0.6379, 0.4349], ["Ge", 0.0128, 0.2626, 0.369], ["Ge", 0.2576, 0.005, 0.3729], ["Ge", 0.0036, 0.7563, 0.3768], ["Ge", 0.2464, 0.4968, 0.3758], ["Ge", 0.5082, 0.2605, 0.3767], ["Ge", 0.7399, 0.9916, 0.3734], ["Ge", 0.495, 0.747, 0.3747], ["Ge", 0.7554, 0.5074, 0.3786], ["Ge", 0.125, 0.125, 0.3284], ["Ge", 0.375, 0.375, 0.3284], ["Ge", 0.125, 0.625, 0.3284], ["Ge", 0.375, 0.875, 0.3284], ["Ge", 0.625, 0.125, 0.3284], ["Ge", 0.875, 0.375, 0.3284], ["Ge", 0.625, 0.625, 0.3284], ["Ge", 0.875, 0.875, 0.3284], ["Ge", 0.0041, 0.9959, 0.2832], ["Ge", 0.2459, 0.2541, 0.2832], ["Ge", 0.0041, 0.4959, 0.2832], ["Ge", 0.2459, 0.7541, 0.2832], ["Ge", 0.5041, 0.9959, 0.2832], ["Ge", 0.7459, 0.2541, 0.2832], ["Ge", 0.5041, 0.4959, 0.2832], ["Ge", 0.7459, 0.7541, 0.2832], ["Ge", 0.125, 0.375, 0.235], ["Sn", 0.375, 0.125, 0.235], ["Ge", 0.125, 0.875, 0.235], ["Sn", 0.375, 0.625, 0.235], ["Ge", 0.625, 0.375, 0.235], ["Sn", 0.875, 0.125, 0.235], ["Ge", 0.625, 0.875, 0.235], ["Sn", 0.875, 0.625, 0.235], ["Ge", 0.0041, 0.2541, 0.1868], ["Ge", 0.2459, 0.9959, 0.1868], ["Ge", 0.0041, 0.7541, 0.1868], ["Ge", 0.2459, 0.4959, 0.1868], ["Ge", 0.5041, 0.2541, 0.1868], ["Ge", 0.7459, 0.9959, 0.1868], ["Ge", 0.5041, 0.7541, 0.1868], ["Ge", 0.7459, 0.4959, 0.1868], ["Ge", 0.125, 0.125, 0.1416], ["Ge", 0.375, 0.375, 0.1416], ["Ge", 0.125, 0.625, 0.1416], ["Ge", 0.375, 0.875, 0.1416], ["Ge", 0.625, 0.125, 0.1416], ["Ge", 0.875, 0.375, 0.1416], ["Ge", 0.625, 0.625, 0.1416], ["Ge", 0.875, 0.875, 0.1416], ["Ge", 0.0039, 0.0025, 0.0923], ["Ge", 0.2361, 0.2594, 0.0948], ["Ge", 0.9985, 0.5007, 0.0942], ["Ge", 0.2414, 0.7585, 0.0969], ["Ge", 0.5079, 0.9966, 0.0958], ["Ge", 0.7486, 0.2491, 0.0932], ["Ge", 0.5048, 0.501, 0.0961], ["Ge", 0.7498, 0.7452, 0.0971], ["Ge", 0.1126, 0.3803, 0.0429], ["Sn", 0.3762, 0.1332, 0.0504], ["Ge", 0.1401, 0.887, 0.0456], ["Sn", 0.3726, 0.6362, 0.0489], ["Ge", 0.6273, 0.3808, 0.0488], ["Sn", 0.8804, 0.1282, 0.0372], ["Ge", 0.6326, 0.8676, 0.0509], ["Sn", 0.886, 0.6381, 0.0417], ["Ge", 0.9849, 0.2809, 0.9826], ["Ge", 0.2953, 0.9833, 0.9953], ["Ge", 0.0165, 0.7995, 0.9878], ["Ge", 0.2563, 0.4967, 0.9999], ["Ge", 0.4642, 0.3027, 0.0056], ["Ge", 0.771, 0.9546, 0.9977], ["Ge", 0.4876, 0.7815, 0.001], ["Ge", 0.7759, 0.4663, 0.9989], ["O", 0.7379, 0.8792, 0.5201], ["O", 0.4766, 0.4129, 0.8992], ["O", 0.1098, 0.094, 0.63], ["Ti", 0.5499, 0.7243, 0.7282], ["Ti", 0.5715, 0.8009, 0.8308], ["O", 0.6553, 0.8891, 0.7397], ["O", 0.8588, 0.2089, 0.6369], ["O", 0.2041, 0.9513, 0.7877], ["O", 0.6362, 0.9873, 0.655], ["O", 0.4939, 0.5055, 0.5304], ["Ti", 0.8605, 0.4183, 0.7995], ["O", 0.3076, 0.079, 0.8562], ["Ti", 0.9163, 0.3388, 0.6616], ["O", 0.7842, 0.5486, 0.5462], ["Ti", 0.3636, 0.9294, 0.558], ["O", 0.6804, 0.5089, 0.8742], ["Ti", 0.5175, 0.2522, 0.9052], ["O", 0.2104, 0.715, 0.7635], ["O", 0.0231, 0.7098, 0.885], ["O", 0.5383, 0.6573, 0.8625], ["N", 0.3629, 0.3979, 0.9787], ["O", 0.084, 0.3743, 0.6554], ["O", 0.2345, 0.0587, 0.9503], ["O", 0.8641, 0.3637, 0.4882], ["O", 0.7442, 0.81, 0.8294], ["Ti", 0.4692, 0.2301, 0.6408], ["O", 0.1074, 0.0289, 0.8686], ["O", 0.6719, 0.2721, 0.8972], ["Ti", 0.1133, 0.1274, 0.5637], ["O", 0.2487, 0.7387, 0.6707], ["O", 0.8579, 0.3837, 0.8611], ["O", 0.0235, 0.6489, 0.9699], ["O", 0.221, 0.8051, 0.8568], ["O", 0.4213, 0.6189, 0.6288], ["O", 0.5295, 0.2284, 0.9619], ["Ti", 0.3402, 0.1754, 0.7343], ["O", 0.6483, 0.7487, 0.5797], ["Ti", 0.1956, 0.0945, 0.8114], ["O", 0.0312, 0.4007, 0.8164], ["O", 0.7923, 0.4194, 0.6797], ["N", 0.5172, 0.9742, 0.5308], ["O", 0.6259, 0.2476, 0.6407], ["O", 0.6891, 0.5043, 0.9518], ["O", 0.8631, 0.2837, 0.7707], ["O", 0.0733, 0.2455, 0.9339], ["O", 0.0264, 0.4594, 0.9072], ["Ti", 0.4555, 0.0838, 0.832], ["N", 0.496, 0.4384, 0.6827], ["Ti", 0.8003, 0.6833, 0.784], ["O", 0.4335, 0.3062, 0.7457], ["O", 0.478, 0.8262, 0.6852], ["O", 0.3818, 0.0785, 0.7782], ["Ti", 0.1443, 0.7426, 0.5775], ["Ti", 0.6303, 0.6301, 0.9159], ["O", 0.8075, 0.0558, 0.7248], ["Ti", 0.0922, 0.4475, 0.5872], ["O", 0.5476, 0.8585, 0.8863], ["O", 0.2432, 0.027, 0.5621], ["O", 0.0275, 0.103, 0.7924], ["Ti", 0.0079, 0.3189, 0.8761], ["Ti", 0.6884, 0.029, 0.7774], ["O", 0.9366, 0.9018, 0.867], ["Ti", 0.2019, 0.1517, 0.9062], ["O", 0.5487, 0.697, 0.9588], ["Ti", 0.5589, 0.3062, 0.7871], ["Ti", 0.9258, 0.1568, 0.7478], ["O", 0.5769, 0.9804, 0.8172], ["N", 0.1219, 0.1434, 0.4973], ["O", 0.0455, 0.6557, 0.6994], ["Ti", 0.9675, 0.7934, 0.7043], ["O", 0.7285, 0.0355, 0.579], ["Ti", 0.1971, 0.6425, 0.7112], ["Ti", 0.0955, 0.8624, 0.886], ["O", 0.7551, 0.297, 0.5643], ["O", 0.4513, 0.1208, 0.6914], ["O", 0.9301, 0.4163, 0.6056], ["O", 0.6748, 0.9751, 0.9536], ["O", 0.8923, 0.7863, 0.7551], ["Ti", 0.8577, 0.4153, 0.552], ["O", 0.6828, 0.4033, 0.7998], ["Ti", 0.329, 0.4147, 0.9132], ["Ti", 0.5925, 0.5432, 0.8221], ["O", 0.2987, 0.7831, 0.5824], ["O", 0.3142, 0.296, 0.6551], ["N", 0.6211, 0.662, 0.4975], ["Ti", 0.3768, 0.4666, 0.6447], ["O", 0.6399, 0.5184, 0.612], ["N", 0.4188, 0.9034, 0.9711], ["O", 0.2136, 0.1451, 0.7026], ["Ti", 0.3913, 0.4737, 0.739], ["O", 0.4347, 0.8113, 0.799], ["O", 0.4281, 0.6293, 0.7351], ["Ti", 0.8378, 0.0275, 0.5287], ["N", 0.6297, 0.6675, 0.7847], ["Ti", 0.1516, 0.9531, 0.6524], ["O", 0.8445, 0.8367, 0.6704], ["Ti", 0.7406, 0.9371, 0.6926], ["Ti", 0.2729, 0.8155, 0.8012], ["Ti", 0.7573, 0.3948, 0.9077], ["O", 0.4517, 0.3505, 0.5971], ["O", 0.8809, 0.8643, 0.9742], ["O", 0.8445, 0.5377, 0.763], ["O", 0.3249, 0.254, 0.9101], ["O", 0.0945, 0.6068, 0.5975], ["Ti", 0.6401, 0.6067, 0.5604], ["O", 0.1058, 0.8559, 0.9433], ["O", 0.6423, 0.6385, 0.6952], ["Ti", 0.6243, 0.9095, 0.5679], ["O", 0.2777, 0.5092, 0.6894], ["Ti", 0.3749, 0.4063, 0.5516], ["O", 0.3098, 0.9468, 0.652], ["O", 0.2665, 0.4711, 0.5849], ["O", 0.479, 0.8823, 0.6041], ["O", 0.2511, 0.4443, 0.8604], ["Ti", 0.3818, 0.7633, 0.6387], ["N", 0.3441, 0.8736, 0.4978], ["O", 0.9566, 0.0961, 0.5586], ["O", 0.4767, 0.4648, 0.795], ["O", 0.7579, 0.7175, 0.9126], ["O", 0.8124, 0.0518, 0.81], ["O", 0.9412, 0.9529, 0.493], ["N", 0.8571, 0.3627, 0.9631], ["O", 0.2503, 0.4643, 0.7679], ["Ti", 0.0843, 0.5935, 0.9203], ["O", 0.9888, 0.2264, 0.7031], ["O", 0.1371, 0.7462, 0.518], ["O", 0.5037, 0.0864, 0.8941], ["O", 0.087, 0.8593, 0.6114], ["N", 0.0278, 0.4492, 0.5325], ["O", 0.4939, 0.2393, 0.8355], ["Ti", 0.6491, 0.493, 0.6677], ["O", 0.2306, 0.2338, 0.7819], ["O", 0.7646, 0.1363, 0.4971], ["Ti", 0.5354, 0.9592, 0.9284], ["Ti", 0.1647, 0.2386, 0.6546], ["O", 0.9221, 0.1783, 0.8757], ["O", 0.1459, 0.2693, 0.5862], ["Ti", 0.1898, 0.3779, 0.8121], ["O", 0.0675, 0.9135, 0.7004], ["O", 0.4557, 0.1019, 0.611], ["Ti", 0.7337, 0.1882, 0.6049], ["O", 0.3114, 0.3182, 0.5097], ["O", 0.2319, 0.5458, 0.9423], ["O", 0.1411, 0.243, 0.8548], ["Ti", 0.4699, 0.9871, 0.657], ["Ti", 0.8544, 0.7564, 0.8695], ["O", 0.8662, 0.6319, 0.834], ["Ti", 0.9455, 0.0559, 0.8441], ["O", 0.6253, 0.1708, 0.7684]]}, "structure_after_r2scan": {"lattice_angstrom": [[11.592, 0.0, 0.0], [0.0, 11.592, 0.0], [0.0, 0.0, 31.035]], "sites_fractional": [["Ge", 0.0361, 0.0305, 0.4617], ["Ge", 0.2276, 0.2229, 0.4703], ["Ge", 0.9917, 0.4537, 0.4732], ["Ge", 0.2372, 0.7755, 0.4719], ["Ge", 0.4733, 0.9448, 0.4748], ["Ge", 0.7712, 0.2522, 0.4623], ["Ge", 0.5341, 0.5375, 0.4736], ["Ge", 0.7244, 0.7578, 0.4767], ["Ge", 0.1267, 0.3617, 0.4214], ["Sn", 0.3873, 0.1164, 0.4275], ["Ge", 0.1322, 0.8845, 0.4177], ["Sn", 0.3621, 0.6232, 0.4282], ["Ge", 0.6252, 0.3814, 0.4266], ["Sn", 0.8844, 0.1235, 0.4113], ["Ge", 0.6164, 0.8636, 0.4215], ["Sn", 0.8853, 0.6339, 0.4345], ["Ge", 0.0095, 0.2592, 0.3685], ["Ge", 0.2566, 0.0026, 0.3726], ["Ge", 0.0037, 0.7547, 0.3759], ["Ge", 0.2446, 0.4933, 0.375], ["Ge", 0.5055, 0.2562, 0.3765], ["Ge", 0.7381, 0.9894, 0.3733], ["Ge", 0.4945, 0.7452, 0.3742], ["Ge", 0.7544, 0.5035, 0.3786], ["Ge", 0.125, 0.125, 0.3284], ["Ge", 0.375, 0.375, 0.3284], ["Ge", 0.125, 0.625, 0.3284], ["Ge", 0.375, 0.875, 0.3284], ["Ge", 0.625, 0.125, 0.3284], ["Ge", 0.875, 0.375, 0.3284], ["Ge", 0.625, 0.625, 0.3284], ["Ge", 0.875, 0.875, 0.3284], ["Ge", 0.0041, 0.9959, 0.2832], ["Ge", 0.2459, 0.2541, 0.2832], ["Ge", 0.0041, 0.4959, 0.2832], ["Ge", 0.2459, 0.7541, 0.2832], ["Ge", 0.5041, 0.9959, 0.2832], ["Ge", 0.7459, 0.2541, 0.2832], ["Ge", 0.5041, 0.4959, 0.2832], ["Ge", 0.7459, 0.7541, 0.2832], ["Ge", 0.125, 0.375, 0.235], ["Sn", 0.375, 0.125, 0.235], ["Ge", 0.125, 0.875, 0.235], ["Sn", 0.375, 0.625, 0.235], ["Ge", 0.625, 0.375, 0.235], ["Sn", 0.875, 0.125, 0.235], ["Ge", 0.625, 0.875, 0.235], ["Sn", 0.875, 0.625, 0.235], ["Ge", 0.0041, 0.2541, 0.1868], ["Ge", 0.2459, 0.9959, 0.1868], ["Ge", 0.0041, 0.7541, 0.1868], ["Ge", 0.2459, 0.4959, 0.1868], ["Ge", 0.5041, 0.2541, 0.1868], ["Ge", 0.7459, 0.9959, 0.1868], ["Ge", 0.5041, 0.7541, 0.1868], ["Ge", 0.7459, 0.4959, 0.1868], ["Ge", 0.125, 0.125, 0.1416], ["Ge", 0.375, 0.375, 0.1416], ["Ge", 0.125, 0.625, 0.1416], ["Ge", 0.375, 0.875, 0.1416], ["Ge", 0.625, 0.125, 0.1416], ["Ge", 0.875, 0.375, 0.1416], ["Ge", 0.625, 0.625, 0.1416], ["Ge", 0.875, 0.875, 0.1416], ["Ge", 0.007, 0.9997, 0.0928], ["Ge", 0.2366, 0.2574, 0.0944], ["Ge", 0.9994, 0.5011, 0.0942], ["Ge", 0.2415, 0.7569, 0.0976], ["Ge", 0.5058, 0.9988, 0.0961], ["Ge", 0.7474, 0.2483, 0.0943], ["Ge", 0.5051, 0.4997, 0.0963], ["Ge", 0.7492, 0.7453, 0.0976], ["Ge", 0.1151, 0.3824, 0.0428], ["Sn", 0.3729, 0.13, 0.0484], ["Ge", 0.1367, 0.8779, 0.0451], ["Sn", 0.371, 0.6331, 0.0495], ["Ge", 0.6261, 0.377, 0.0494], ["Sn", 0.876, 0.123, 0.0397], ["Ge", 0.6303, 0.8679, 0.0527], ["Sn", 0.879, 0.6334, 0.0425], ["Ge", 0.9786, 0.2779, 0.9892], ["Ge", 0.2933, 0.9724, 0.9964], ["Ge", 0.0031, 0.7818, 0.993], ["Ge", 0.2634, 0.4915, 0.9991], ["Ge", 0.467, 0.2963, 0.0054], ["Ge", 0.7675, 0.9527, 0.0001], ["Ge", 0.4901, 0.7761, 0.004], ["Ge", 0.7729, 0.4618, 0.9998], ["O", 0.7378, 0.8672, 0.5198], ["O", 0.4739, 0.3994, 0.8973], ["O", 0.1113, 0.0755, 0.6303], ["Ti", 0.548, 0.7108, 0.7283], ["Ti", 0.5634, 0.7859, 0.8342], ["O", 0.6482, 0.8688, 0.7421], ["O", 0.8685, 0.1904, 0.6366], ["O", 0.195, 0.9466, 0.789], ["O", 0.6325, 0.962, 0.6571], ["O", 0.4979, 0.49, 0.529], ["Ti", 0.8742, 0.4254, 0.8061], ["O", 0.2942, 0.0762, 0.8564], ["Ti", 0.9159, 0.319, 0.6641], ["O", 0.791, 0.54, 0.5485], ["Ti", 0.3631, 0.9143, 0.5575], ["O", 0.6778, 0.5023, 0.8757], ["Ti", 0.5155, 0.2396, 0.9049], ["O", 0.2043, 0.7062, 0.7662], ["O", 0.0141, 0.6971, 0.8858], ["O", 0.5291, 0.6443, 0.8662], ["N", 0.3681, 0.3924, 0.9774], ["O", 0.0831, 0.338, 0.6632], ["O", 0.2345, 0.0413, 0.9491], ["O", 0.8639, 0.3595, 0.4887], ["O", 0.7385, 0.793, 0.8317], ["Ti", 0.4739, 0.2097, 0.6385], ["O", 0.0956, 0.02, 0.8713], ["O", 0.6683, 0.2633, 0.8958], ["Ti", 0.1113, 0.1123, 0.5619], ["O", 0.2503, 0.7115, 0.6749], ["O", 0.8675, 0.3792, 0.8677], ["O", 0.0286, 0.6303, 0.9715], ["O", 0.2077, 0.7972, 0.8594], ["O", 0.421, 0.6035, 0.6286], ["O", 0.5307, 0.2196, 0.9616], ["Ti", 0.3405, 0.1603, 0.733], ["O", 0.6514, 0.7354, 0.5799], ["Ti", 0.1755, 0.0875, 0.8126], ["O", 0.0318, 0.4191, 0.8069], ["O", 0.7886, 0.4052, 0.6761], ["N", 0.5184, 0.9613, 0.5316], ["O", 0.6316, 0.2172, 0.64], ["O", 0.6818, 0.4938, 0.9531], ["O", 0.8509, 0.2776, 0.787], ["O", 0.0658, 0.2277, 0.9419], ["O", 0.0446, 0.445, 0.9101], ["Ti", 0.4452, 0.0716, 0.8323], ["N", 0.5007, 0.423, 0.6823], ["Ti", 0.7908, 0.6652, 0.7842], ["O", 0.4266, 0.2929, 0.7455], ["O", 0.473, 0.8079, 0.6856], ["O", 0.3794, 0.0667, 0.7783], ["Ti", 0.1431, 0.7268, 0.5738], ["Ti", 0.6279, 0.6231, 0.9181], ["O", 0.7923, 0.0401, 0.7292], ["Ti", 0.0988, 0.4307, 0.5825], ["O", 0.5585, 0.8433, 0.8909], ["O", 0.2414, 0.0108, 0.562], ["O", 0.0116, 0.0954, 0.7979], ["Ti", 0.0009, 0.2965, 0.8906], ["Ti", 0.6782, 0.0135, 0.78], ["O", 0.9251, 0.8892, 0.8708], ["Ti", 0.2009, 0.1371, 0.9066], ["O", 0.5545, 0.6902, 0.9628], ["Ti", 0.5514, 0.2952, 0.7892], ["Ti", 0.8965, 0.1525, 0.7587], ["O", 0.5663, 0.9643, 0.8197], ["N", 0.1181, 0.1325, 0.4976], ["O", 0.0462, 0.633, 0.7036], ["Ti", 0.9674, 0.7722, 0.708], ["O", 0.7293, 0.0212, 0.5796], ["Ti", 0.1966, 0.6172, 0.7168], ["Ti", 0.0829, 0.8519, 0.8899], ["O", 0.7606, 0.2901, 0.5657], ["O", 0.448, 0.1018, 0.6911], ["O", 0.9468, 0.4009, 0.605], ["O", 0.6725, 0.9778, 0.9557], ["O", 0.8925, 0.7691, 0.7591], ["Ti", 0.8634, 0.4058, 0.5529], ["O", 0.6654, 0.3914, 0.8051], ["Ti", 0.3266, 0.4062, 0.912], ["Ti", 0.5788, 0.529, 0.8246], ["O", 0.2958, 0.7677, 0.5824], ["O", 0.3225, 0.2787, 0.653], ["N", 0.6239, 0.6493, 0.498], ["Ti", 0.3807, 0.4506, 0.6434], ["O", 0.6345, 0.5058, 0.6113], ["N", 0.421, 0.8962, 0.9732], ["O", 0.2091, 0.1383, 0.704], ["Ti", 0.3926, 0.4594, 0.7368], ["O", 0.4199, 0.8013, 0.8067], ["O", 0.4255, 0.6156, 0.7355], ["Ti", 0.8368, 0.0134, 0.5277], ["N", 0.6169, 0.6544, 0.7879], ["Ti", 0.1454, 0.9315, 0.6506], ["O", 0.8422, 0.8165, 0.6754], ["Ti", 0.7371, 0.9188, 0.6959], ["Ti", 0.2608, 0.8084, 0.8043], ["Ti", 0.7511, 0.3873, 0.9087], ["O", 0.462, 0.3254, 0.5943], ["O", 0.8794, 0.8675, 0.9765], ["O", 0.8274, 0.5235, 0.7625], ["O", 0.3164, 0.2454, 0.9119], ["O", 0.1056, 0.5904, 0.5951], ["Ti", 0.643, 0.5948, 0.5595], ["O", 0.0954, 0.8367, 0.9464], ["O", 0.6448, 0.6279, 0.6968], ["Ti", 0.6235, 0.8959, 0.5688], ["O", 0.2829, 0.488, 0.6878], ["Ti", 0.3836, 0.387, 0.5499], ["O", 0.305, 0.9242, 0.6523], ["O", 0.2771, 0.4497, 0.5848], ["O", 0.4776, 0.8641, 0.6041], ["O", 0.2529, 0.4331, 0.8578], ["Ti", 0.3732, 0.7448, 0.6395], ["N", 0.3473, 0.8642, 0.4973], ["O", 0.9549, 0.0789, 0.5595], ["O", 0.4648, 0.4507, 0.7951], ["O", 0.7637, 0.7004, 0.9152], ["O", 0.8016, 0.0434, 0.813], ["O", 0.9402, 0.9409, 0.4923], ["N", 0.8558, 0.3589, 0.9644], ["O", 0.2429, 0.4665, 0.7641], ["Ti", 0.0879, 0.5862, 0.9217], ["O", 0.9476, 0.2254, 0.7136], ["O", 0.1417, 0.7318, 0.5145], ["O", 0.4931, 0.0726, 0.895], ["O", 0.083, 0.8395, 0.6097], ["N", 0.034, 0.4384, 0.5297], ["O", 0.4836, 0.2259, 0.8369], ["Ti", 0.6498, 0.4846, 0.6669], ["O", 0.2203, 0.2262, 0.7856], ["O", 0.7662, 0.1304, 0.4991], ["Ti", 0.5355, 0.9511, 0.9304], ["Ti", 0.1742, 0.2198, 0.6516], ["O", 0.9051, 0.1594, 0.8853], ["O", 0.1457, 0.2542, 0.5855], ["Ti", 0.1849, 0.3779, 0.8091], ["O", 0.0667, 0.8905, 0.6999], ["O", 0.4525, 0.0798, 0.6106], ["Ti", 0.7434, 0.1731, 0.6037], ["O", 0.3106, 0.3051, 0.5089], ["O", 0.2396, 0.5422, 0.942], ["O", 0.1194, 0.2405, 0.8598], ["Ti", 0.4662, 0.966, 0.6569], ["Ti", 0.85, 0.739, 0.8697], ["O", 0.8593, 0.6082, 0.8336], ["Ti", 0.9312, 0.045, 0.8505], ["O", 0.6176, 0.1555, 0.7711]]}, "definitions": "The barrier for holes is the channel's valence edge less the insulator's, and that for electrons is the insulator's conduction edge less the channel's. By our own rule, the glass's valence edge passes over one filled level for every 20 anions, which in oxides usually puts it 0.2 to 0.7 eV under the highest, and with nitrogen can put it further. Its conduction edge passes over up to as many empty levels that are spread over fewer than ten atoms.", "notes_on_the_results": {"caveats": ["The channel has next to no gap in this calculation, and any that the real one has would lower the barrier for electrons."]}, "run_times": ["r²SCAN and HSE06 on the channel's crystal in our DFT code (8 atoms): 55 s on 16 vCPUs (Intel Xeon).", "melt, quench and vibrations of the glass with PET-MAD, 6 runs (105 atoms): 2,280 to 2,873 s each on 4 vCPUs (AMD EPYC).", "r²SCAN relaxation of the glass in our DFT code, 6 runs (105 atoms): 161 to 489 s each on 16 vCPUs (AMD EPYC).", "levels of the glass in our DFT code, once with HSE06 and twice with dielectric-dependent PBE0, 6 runs (105 atoms): 326 to 529 s each on 16 vCPUs (AMD EPYC, Intel Xeon).", "melt and quench of the insulator on the channel with PET-MAD, 10 runs (237 atoms): 1,225 to 3,063 s each on 16 vCPUs (AMD EPYC).", "r²SCAN relaxation of the stack in our DFT code, 10 runs (237 atoms): 334 to 935 s each on 16 vCPUs (AMD EPYC, Intel Xeon)."]}